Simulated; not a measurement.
{"formula": "C15H14O2", "space_group": "P-1", "property": "effective masses", "method": {"name": "r²SCAN+rVV10 without spin–orbit coupling or phonons, as the bare bands' conductivity masses, averaged over each edge's carriers at 300 K", "program": "The DFT code and BoltzTraP2 26.3.1"}, "notes": ["A carrier's mass is the harmonic mean over directions.", "The distance to the next band is the least at one k-point, among the states within 0.1 eV of the edge.", "Values are capped at 50 mₑ. A heavier mass is only rough, and the interpolation's noise can make it far too light.", "Coordinates of k are in the reciprocal axes of the conventional cell.", "The remaining notes are on the crystal's structure and ground state.", "In a crystal of molecules, the gap in r²SCAN+rVV10 was typically 35 to 45% narrower than by G₀W₀ in our tests."], "values": {"electron_mass_mₑ": 4.4, "electron_masses_by_direction_mₑ": {"at 4° from a": 2.2, "at 5° from the normal to the ac plane": 4.4, "normal to the ab plane": "over 50"}, "electron_density_of_states_mass_mₑ": 4.4, "effective_density_of_conduction_states_at_300_K_per_cm3": 2.3e+20, "conduction_bottom_at": "zone-boundary point k = (0.5, 0, 0.5)", "distance_to_the_next_conduction_band_eV": 0.2, "hole_mass_mₑ": 7.1, "hole_masses_by_direction_mₑ": {"at 2° from b": 2.7, "at 4° from c": 22, "at 4° from the normal to the bc plane": "over 50"}, "hole_density_of_states_mass_mₑ": 8.0, "effective_density_of_valence_states_at_300_K_per_cm3": 5.6e+20, "valence_top_at": "near k = (0.28, 0.52, 0.11)", "distance_to_the_next_valence_band_eV": 0.23}, "structure": {"cell": {"a": 5.948, "b": 7.783, "c": 12.756, "alpha": 89.63, "beta": 76.48, "gamma": 77.54}, "sites": [["C", "2i", 0.0216, 0.3755, 0.3398], ["C", "2i", 0.0443, 0.1137, 0.1122], ["C", "2i", 0.0388, 0.2119, 0.3848], ["C", "2i", 0.0513, 0.1349, 0.7885], ["C", "2i", 0.1162, 0.9463, 0.1488], ["C", "2i", 0.156, 0.6616, 0.3142], ["C", "2i", 0.1725, 0.4829, 0.3553], ["C", "2i", 0.1973, 0.802, 0.8612], ["C", "2i", 0.2034, 0.1561, 0.4465], ["C", "2i", 0.2218, 0.2051, 0.0455], ["C", "2i", 0.2779, 0.6225, 0.9009], ["C", "2i", 0.2893, 0.0542, 0.7607], ["C", "2i", 0.3396, 0.4252, 0.4157], ["C", "2i", 0.3541, 0.2627, 0.4621], ["C", "2i", 0.3599, 0.8874, 0.7977], ["H", "2i", 0.0753, 0.8725, 0.6291], ["H", "2i", 0.1094, 0.5794, 0.7063], ["H", "2i", 0.1911, 0.2259, 0.9646], ["H", "2i", 0.1866, 0.5268, 0.8768], ["H", "2i", 0.2078, 0.3351, 0.0818], ["H", "2i", 0.215, 0.028, 0.4811], ["H", "2i", 0.2401, 0.6252, 0.9893], ["H", "2i", 0.3021, 0.8808, 0.1298], ["H", "2i", 0.4023, 0.1299, 0.0377], ["H", "2i", 0.4173, 0.1207, 0.7125], ["H", "2i", 0.4561, 0.5102, 0.4251], ["H", "2i", 0.468, 0.5731, 0.8696], ["H", "2i", 0.4829, 0.2194, 0.5099], ["H", "2i", 0.4537, 0.1769, 0.2238], ["O", "2i", 0.0107, 0.6932, 0.2449], ["O", "2i", 0.2552, 0.7696, 0.3394]], "relaxed_in": "r²SCAN+rVV10", "starting_structure": "a measured one from the Crystallography Open Database"}, "ground_state": {"method": "r²SCAN+rVV10", "program": "dft", "energy_above_hull_meV_per_atom": 158, "magnetic_order": "none"}, "notes_on_the_results": {"notes": ["Electrons, whose edge lies at the zone-boundary point k = (0.5, 0, 0.5): 2.21 mₑ at 4° from a, 4.42 at 5° from the normal to the ac plane and 590 normal to the ab plane, with a harmonic mean of 4.41. Their density-of-states mass, with all bands and valleys, is 4.37 mₑ. At the edge's own wavevector, the next band lies 0.25 eV higher. Among the states within 0.1 eV of the edge, that vertical distance falls to about 0.20 eV.", "Holes, whose edge lies at a point near k = (0.28, 0.52, 0.11): 2.72 mₑ at 2° from b, 22.0 at 4° from c and 87 at 4° from the normal to the bc plane, with a harmonic mean of 7.07. Their density-of-states mass, with all bands and valleys, is 7.97 mₑ. At the edge's own wavevector, the next band lies 0.34 eV lower. Among the states within 0.1 eV of the edge, that vertical distance falls to about 0.23 eV.", "The remaining notes are on the crystal's structure and ground state.", "Its volume ends 5% smaller than in the measured structure from which it began. The calculation leaves out thermal and zero-point expansion."], "on_the_method": {"known_error": "We have no test on crystals of molecules or on bands as narrow as its electrons' and holes', whose masses depend strongly on the functional, and whose real carriers often hop as small polarons."}}, "run_times": {"this_property": ["r²SCAN+rVV10 single point with band energies, 5 runs (62 atoms, 18 k-points): from 9 s (bands at 1 k-point) to 53 s (bands at 320 k-points) on 16 vCPUs (Intel Xeon), summing to 3.1 min.", "BoltzTraP2, band interpolation and Boltzmann transport (62 atoms, 5 bands, 310 irreducible k-points): 3 s on 4 vCPUs (Intel Xeon).", "Together these used 49 vCPU-minutes."]}}